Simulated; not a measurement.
{"material": "amorphous Ga₀.₈Si₀.₂O₁.₁₆N₀.₂₉ on monolayer MoTe₂", "family": "amorphous insulators on monolayer channels", "design": {"channel": "MoTe2", "host": "Ga", "guest": "Si", "share": 0.2, "nitrogen": 0.2}, "what": "one periodic stack of amorphous Ga₀.₈Si₀.₂O₁.₁₆N₀.₂₉ and monolayer MoTe₂, with two interfaces", "formula": "Ga56Mo12H8N22O83Si14Te24", "method": "A stack is periodic, with one perfect trigonal prismatic sheet of 12 formula units between the two faces of a film of the insulator. The film was melted and quenched alone by the learned potential PET-MAD, with every mass set to 25 u, and four hydrogens on each face, which extra anions balance (two H₂O in an oxide). Restraints kept it within 21 Å, the anions apart, and each hydrogen on an anion near its face. That potential, with D3's dispersion, laid the sheet on the film and set the stack's height. Then r²SCAN+rVV10 relaxed its atoms for up to about eight steps at Γ, and r²SCAN at one other k-point lined up the sheet and the film's middle by the potentials at their atoms. The insulator's edges are medians over 6 cells of the glass alone, which PET-MAD quenched and r²SCAN relaxed. They are from PBE0 with 1/ε∞ of exact exchange, in one snapshot of PET-MAD's zero-point and 300 K vibrations. The sheet is cut from the 2H crystal, as r²SCAN+rVV10 relaxes that. Its edges are the free sheet's in HSE06, each moved as spin–orbit coupling moves r²SCAN's. The code is our DFT code, but for the crystal, the spin–orbit shifts and the glass's ε∞, which are VASP's.", "check_against_measurements": {"summary": "This method failed its check, against 20 barriers for holes by photoemission on MoS₂ and WS₂ of one or more layers. A change of insulator was 1.31 eV off (root mean square), where 0.5 was allowed and predicting no change gives 1.28. The values were 1.0 eV off, and the worst, one each of TiO₂ and ZnO, 2.5 eV. Three changes of channel on silica were 0.95 eV off, against 0.57. Six conduction edges by internal photoemission were from 0.4 eV too low to 1.4 eV too high. These figures are from before hydrogen was tethered to the anions in the melt. The channel's gap, which the barrier for electrons subtracts, is unchecked, as are the density, the permittivity and the bonds.", "properties": {}}, "caveats": ["The barriers rest on the dipoles of the film's faces, which the potential and the assumed amount of hydrogen set, and the standard errors leave that out. The potential feels no long-range field, and nothing keeps a film unpolarised. So a stack's barriers are for the film's middle, between faces whose own can differ by 2 eV. An insulator that is grown on a sheet may meet it quite differently, and its screening of the sheet's gap isn't included.", "A stack has a gap if r²SCAN gives it over 0.3 eV at its one k-point. The others are averaged in, and the mean is unsound if they are the majority.", "By our own rule, a cell is partly crystallised if its cations' strongest Bragg peak is over half a perfect crystal's. Glassy ones have 0.15 to 0.4 of it, and some lie between.", "The hybrid's gaps of these glasses can miss those of real films by about 2 eV either way. Silica's is 9.9 eV against a measured 8.9 (Afanas'ev and Stesmans, 2000).", "The quick quench leaves defects in some films, such as molecules of water, or silicon with under four anions."], "this_stack": {"electron_barrier_ev": -0.228, "hole_barrier_ev": 3.212, "r2scan_gap_at_one_k_point_ev": 1.118}, "mean_of_all_stacks": {"electron_barrier_ev": -0.237, "hole_barrier_ev": 3.215, "percent_with_a_gap": 93.75}, "partly_crystallised": false, "strongest_bragg_peak_of_the_cations": 0.14, "closest_pair_across_without_hydrogen": {"atoms": "Te–O", "angstrom": 2.97}, "hydrogens_on_no_anion": 0, "oxygens_with_two_or_more_hydrogens": 0, "silicons_with_under_four_anions": 0, "quench_ps": 15.6, "structure_from_learned_potential": {"lattice_angstrom": [[12.271, 0.0, 0.0], [-6.135, 10.627, 0.0], [0.0, 0.0, 27.13]], "sites_fractional": [["Mo", 0.1434, 0.6471, 0.0697], ["Te", 0.8092, 0.3136, 0.003], ["Te", 0.8115, 0.3148, 0.1357], ["Mo", 0.3102, 0.9802, 0.0698], ["Te", 0.9772, 0.6465, 0.0026], ["Te", 0.9768, 0.648, 0.1356], ["Mo", 0.1424, 0.1463, 0.0691], ["Te", 0.809, 0.8138, 0.0026], ["Te", 0.8079, 0.811, 0.1341], ["Mo", 0.3087, 0.4799, 0.0699], ["Te", 0.9768, 0.1471, 0.0025], ["Te", 0.9772, 0.1498, 0.1345], ["Mo", 0.4755, 0.8134, 0.0708], ["Te", 0.1446, 0.481, 0.0025], ["Te", 0.1422, 0.4801, 0.1359], ["Mo", 0.4762, 0.3127, 0.07], ["Te", 0.1438, 0.9803, 0.0027], ["Te", 0.1427, 0.9796, 0.1348], ["Mo", 0.6413, 0.6466, 0.0687], ["Te", 0.3095, 0.3125, 0.0038], ["Te", 0.3087, 0.3125, 0.1357], ["Mo", 0.8108, 0.9806, 0.0695], ["Te", 0.4734, 0.6469, 0.0039], ["Te", 0.4762, 0.6467, 0.1363], ["Mo", 0.6439, 0.148, 0.0703], ["Te", 0.3098, 0.8137, 0.004], ["Te", 0.3093, 0.8138, 0.1368], ["Mo", 0.8107, 0.4811, 0.0693], ["Te", 0.4768, 0.1466, 0.0036], ["Te", 0.4769, 0.1465, 0.1364], ["Mo", 0.9762, 0.8131, 0.0686], ["Te", 0.6415, 0.4788, 0.0032], ["Te", 0.6437, 0.4814, 0.1352], ["Mo", 0.977, 0.3151, 0.0686], ["Te", 0.6427, 0.9802, 0.0051], ["Te", 0.6446, 0.9805, 0.1364], ["Si", 0.262, 0.1042, 0.3988], ["O", 0.0201, 0.5017, 0.2875], ["O", 0.5289, 0.961, 0.5936], ["N", 0.8871, 0.819, 0.7022], ["O", 0.8051, 0.8107, 0.5066], ["N", 0.6203, 0.8809, 0.5317], ["Ga", 0.9992, 0.7696, 0.6794], ["O", 0.4747, 0.7155, 0.6334], ["Ga", 0.5374, 0.5672, 0.5188], ["O", 0.5005, 0.0312, 0.7466], ["Ga", 0.4946, 0.5046, 0.4214], ["Si", 0.3529, 0.6422, 0.3863], ["N", 0.4111, 0.6014, 0.5457], ["O", 0.7258, 0.3583, 0.532], ["N", 0.6665, 0.5345, 0.8694], ["Ga", 0.7867, 0.2867, 0.688], ["N", 0.925, 0.2636, 0.6769], ["Ga", 0.7351, 0.7294, 0.8659], ["O", 0.5364, 0.3107, 0.7659], ["O", 0.5816, 0.7158, 0.7166], ["O", 0.0394, 0.2011, 0.5961], ["Ga", 0.2308, 0.7247, 0.4689], ["Ga", 0.2077, 0.9004, 0.7785], ["Ga", 0.9664, 0.1902, 0.7313], ["O", 0.2544, 0.1267, 0.6378], ["O", 0.3513, 0.4641, 0.9059], ["O", 0.8191, 0.5691, 0.4755], ["O", 0.3336, 0.0586, 0.8098], ["O", 0.3457, 0.7492, 0.8884], ["N", 0.0768, 0.5279, 0.7277], ["O", 0.8753, 0.5787, 0.5721], ["O", 0.3803, 0.7514, 0.7185], ["O", 0.2303, 0.4539, 0.6525], ["O", 0.5439, 0.0763, 0.4967], ["O", 0.7716, 1.0, 0.6131], ["Ga", 0.2832, 0.496, 0.4897], ["O", 0.6502, 0.5302, 0.5459], ["Ga", 0.4944, 0.492, 0.8776], ["O", 0.5548, 0.4044, 0.4029], ["Ga", 0.4904, 0.7645, 0.5702], ["O", 0.8815, 0.1205, 0.2738], ["Ga", 0.9429, 0.5464, 0.445], ["Ga", 0.2913, 0.1532, 0.8507], ["O", 0.3515, 0.9069, 0.3024], ["O", 0.0838, 0.3003, 0.776], ["O", 0.7064, 0.6999, 0.7939], ["O", 0.9239, 0.8735, 0.3059], ["Ga", 0.523, 0.6643, 0.7838], ["Si", 0.2246, 0.701, 0.8524], ["Ga", 0.0145, 0.9639, 0.7327], ["Si", 0.5045, 0.7742, 0.6865], ["Ga", 0.9849, 0.3496, 0.4449], ["Ga", 0.9522, 0.3807, 0.3321], ["O", 0.916, 0.3877, 0.8246], ["Ga", 0.115, 0.86, 0.4298], ["O", 0.9706, 0.0712, 0.3832], ["Ga", 0.3815, 0.779, 0.3116], ["O", 0.4288, 0.747, 0.253], ["Si", 0.9037, 0.5243, 0.6234], ["O", 0.2653, 0.2647, 0.8121], ["N", 0.0237, 0.5001, 0.6128], ["O", 0.1044, 0.107, 0.2911], ["O", 0.1402, 0.363, 0.4434], ["Ga", 0.882, 0.171, 0.6152], ["O", 0.5815, 0.0289, 0.3981], ["Si", 0.3706, 0.3098, 0.5158], ["O", 0.3935, 0.9866, 0.6608], ["O", 0.3003, 0.8792, 0.4418], ["O", 0.252, 0.6336, 0.3464], ["Ga", 0.2326, 0.6197, 0.756], ["O", 0.4911, 0.5024, 0.8077], ["Si", 0.6164, 0.9166, 0.3804], ["Ga", 0.2071, 0.3446, 0.385], ["Ga", 0.724, 0.1989, 0.3942], ["N", 0.8309, 0.1981, 0.4483], ["O", 0.4276, 0.2695, 0.8861], ["O", 0.4016, 0.3681, 0.575], ["O", 0.0551, 0.8618, 0.5133], ["Ga", 0.4146, 0.2554, 0.6188], ["O", 0.1781, 0.5598, 0.83], ["O", 0.9983, 0.0379, 0.7904], ["N", 0.4146, 0.1408, 0.4073], ["Ga", 0.7964, 0.7082, 0.4547], ["Ga", 0.7327, 0.7074, 0.7229], ["Si", 0.524, 0.2793, 0.4334], ["Ga", 0.0781, 0.5028, 0.5504], ["Ga", 0.0806, 0.4472, 0.6676], ["O", 0.5044, 0.1912, 0.585], ["N", 0.1646, 0.411, 0.5404], ["Si", 0.5253, 0.3839, 0.717], ["N", 0.1453, 0.9194, 0.717], ["Si", 0.6731, 0.0011, 0.5733], ["N", 0.4804, 0.7797, 0.3709], ["Ga", 0.8697, 0.0635, 0.4393], ["Ga", 0.0942, 0.1892, 0.8276], ["Ga", 0.2082, 0.0359, 0.5176], ["Ga", 0.6647, 0.823, 0.4776], ["O", 0.7771, 0.3846, 0.6359], ["O", 0.2575, 0.2295, 0.3849], ["Ga", 0.9752, 0.6988, 0.8452], ["O", 0.869, 0.5797, 0.7986], ["N", 0.2688, 0.7876, 0.7963], ["Ga", 0.4388, 0.8665, 0.7738], ["O", 0.0595, 0.853, 0.8122], ["Ga", 0.7246, 0.9681, 0.822], ["N", 0.5535, 0.8292, 0.8056], ["Ga", 0.4515, 0.0325, 0.5567], ["Ga", 0.6728, 0.2559, 0.594], ["Ga", 0.0881, 0.103, 0.6312], ["O", 0.5359, 0.3294, 0.6651], ["O", 0.9004, 0.7704, 0.8826], ["O", 0.0837, 0.6962, 0.4359], ["O", 0.9812, 0.4596, 0.4924], ["Ga", 0.9473, 0.9311, 0.5346], ["Ga", 0.1408, 0.809, 0.5603], ["O", 0.103, 0.6956, 0.8778], ["O", 0.6797, 0.9745, 0.3268], ["O", 0.4729, 0.2762, 0.491], ["O", 0.6549, 0.5248, 0.7291], ["Ga", 0.0943, 0.2287, 0.5298], ["Ga", 0.5073, 0.7932, 0.8755], ["O", 0.0772, 0.32, 0.3428], ["O", 0.6582, 0.2755, 0.436], ["Si", 0.0299, 0.9669, 0.2663], ["N", 0.1633, 0.963, 0.3656], ["Ga", 0.9842, 0.9336, 0.8477], ["Si", 0.7514, 0.1065, 0.2953], ["O", 0.9472, 0.4408, 0.3975], ["Si", 0.5253, 0.0239, 0.6849], ["O", 0.6335, 0.9678, 0.8823], ["O", 0.5729, 0.6879, 0.8874], ["Ga", 0.2197, 0.9248, 0.3074], ["Si", 0.7615, 0.5056, 0.5321], ["Ga", 0.0648, 0.3907, 0.8329], ["O", 0.0131, 0.9607, 0.595], ["O", 0.9592, 0.0768, 0.4995], ["O", 0.9554, 0.9707, 0.217], ["N", 0.2853, 0.9614, 0.549], ["O", 0.8093, 0.1163, 0.7841], ["N", 0.2234, 0.1916, 0.5235], ["Ga", 0.6834, 0.526, 0.7991], ["O", 0.3643, 0.5103, 0.3831], ["O", 0.6226, 0.1831, 0.8328], ["O", 0.1265, 0.0762, 0.8733], ["O", 0.0701, 0.2809, 0.875], ["O", 0.303, 0.6311, 0.4459], ["N", 0.618, 0.6515, 0.4553], ["Ga", 0.24, 0.9705, 0.6574], ["Ga", 0.3321, 0.4045, 0.7728], ["N", 0.7215, 0.918, 0.4212], ["N", 0.7517, 0.167, 0.5642], ["Ga", 0.452, 0.0228, 0.4367], ["Ga", 0.0032, 0.1557, 0.32], ["Ga", 0.5016, 0.1573, 0.789], ["O", 0.8167, 0.9109, 0.8559], ["O", 0.5812, 0.9277, 0.6884], ["O", 0.1806, 0.0304, 0.4493], ["N", 0.393, 0.432, 0.4791], ["O", 0.6597, 0.0954, 0.2496], ["O", 0.3438, 0.5604, 0.7698], ["Ga", 0.9829, 0.9285, 0.3667], ["Ga", 0.2979, 0.4731, 0.5927], ["Ga", 0.7726, 0.2425, 0.8041], ["O", 0.7811, 0.3437, 0.7481], ["O", 0.3945, 0.3839, 0.7158], ["Ga", 0.7179, 0.2097, 0.4974], ["O", 0.1314, 0.9222, 0.2539], ["O", 0.6375, 0.1575, 0.6656], ["O", 0.1193, 0.8149, 0.6275], ["O", 0.0347, 0.1045, 0.6958], ["N", 0.7946, 0.2342, 0.3328], ["O", 0.9349, 0.803, 0.4149], ["O", 0.1753, 0.6833, 0.5333], ["Ga", 0.9356, 0.4907, 0.7651], ["O", 0.91, 0.5999, 0.6725], ["H", 0.1065, 0.5543, 0.2983], ["H", 0.5715, 0.0364, 0.2546], ["H", 0.9055, 0.009, 0.2268], ["H", 0.4858, 0.7155, 0.2576], ["H", 0.4901, 0.2455, 0.8929], ["H", 0.6786, 0.0002, 0.913], ["H", 0.2759, 0.3869, 0.8969], ["H", 0.7097, 0.5034, 0.8928]]}, "structure_after_r2scan": {"lattice_angstrom": [[12.271, 0.0, 0.0], [-6.135, 10.627, 0.0], [0.0, 0.0, 27.13]], "sites_fractional": [["Mo", 0.067, 0.5937, 0.0589], ["Te", 0.7343, 0.2583, 0.9902], ["Te", 0.7354, 0.259, 0.1247], ["Mo", 0.2394, 0.9247, 0.0584], ["Te", 0.9028, 0.5914, 0.9911], ["Te", 0.8999, 0.5907, 0.1253], ["Mo", 0.0672, 0.093, 0.058], ["Te", 0.7365, 0.7584, 0.9914], ["Te", 0.7365, 0.7596, 0.1249], ["Mo", 0.238, 0.4243, 0.0584], ["Te", 0.9016, 0.0917, 0.9906], ["Te", 0.9009, 0.0928, 0.1242], ["Mo", 0.3956, 0.7537, 0.0607], ["Te", 0.0696, 0.4265, 0.9927], ["Te", 0.0671, 0.4234, 0.1234], ["Mo", 0.3962, 0.2531, 0.058], ["Te", 0.0702, 0.9248, 0.9928], ["Te", 0.0699, 0.924, 0.1228], ["Mo", 0.5677, 0.5966, 0.0583], ["Te", 0.233, 0.2569, 0.9914], ["Te", 0.2331, 0.2558, 0.1253], ["Mo", 0.7383, 0.9249, 0.0578], ["Te", 0.3998, 0.5946, 0.9926], ["Te", 0.4011, 0.5901, 0.1263], ["Mo", 0.5684, 0.0956, 0.0578], ["Te", 0.2343, 0.7565, 0.993], ["Te", 0.232, 0.7577, 0.1269], ["Mo", 0.738, 0.4248, 0.0576], ["Te", 0.401, 0.0906, 0.9909], ["Te", 0.4024, 0.0917, 0.1253], ["Mo", 0.8998, 0.7549, 0.0578], ["Te", 0.5657, 0.425, 0.9942], ["Te", 0.5674, 0.4247, 0.1227], ["Mo", 0.8981, 0.2559, 0.0571], ["Te", 0.563, 0.9192, 0.9951], ["Te", 0.5693, 0.9264, 0.1238], ["Si", 0.2672, 0.1123, 0.4114], ["O", 0.0293, 0.5107, 0.2916], ["O", 0.5358, 0.9666, 0.5966], ["N", 0.9017, 0.829, 0.7008], ["O", 0.8109, 0.817, 0.5129], ["N", 0.6235, 0.8897, 0.5329], ["Ga", 0.0126, 0.7735, 0.6823], ["O", 0.4978, 0.7188, 0.6363], ["Ga", 0.5465, 0.5787, 0.5231], ["O", 0.5267, 0.0397, 0.7468], ["Ga", 0.5037, 0.5132, 0.4247], ["Si", 0.3646, 0.6479, 0.3875], ["N", 0.419, 0.6141, 0.548], ["O", 0.7342, 0.368, 0.5361], ["N", 0.6929, 0.5498, 0.8725], ["Ga", 0.7988, 0.2923, 0.6909], ["N", 0.9362, 0.2692, 0.6789], ["Ga", 0.7532, 0.7441, 0.8711], ["O", 0.546, 0.3081, 0.7572], ["O", 0.5995, 0.7245, 0.7225], ["O", 0.044, 0.2075, 0.596], ["Ga", 0.2394, 0.7305, 0.4687], ["Ga", 0.2252, 0.9102, 0.7727], ["Ga", 0.9779, 0.1955, 0.7333], ["O", 0.2754, 0.1486, 0.6408], ["O", 0.3771, 0.4586, 0.8992], ["O", 0.8313, 0.5788, 0.4797], ["O", 0.3525, 0.0654, 0.8047], ["O", 0.37, 0.7772, 0.8864], ["N", 0.0993, 0.5357, 0.7303], ["O", 0.8865, 0.5865, 0.577], ["O", 0.3985, 0.7553, 0.7196], ["O", 0.2408, 0.4526, 0.6544], ["O", 0.5488, 0.0862, 0.5008], ["O", 0.7821, 0.0049, 0.6124], ["Ga", 0.2925, 0.5073, 0.4926], ["O", 0.6652, 0.5467, 0.5482], ["Ga", 0.5133, 0.4575, 0.8764], ["O", 0.5653, 0.4139, 0.4071], ["Ga", 0.5, 0.7749, 0.5746], ["O", 0.8921, 0.1301, 0.2773], ["Ga", 0.9553, 0.5587, 0.4473], ["Ga", 0.3082, 0.1598, 0.8434], ["O", 0.3525, 0.9212, 0.3342], ["O", 0.0952, 0.3116, 0.7763], ["O", 0.7328, 0.7169, 0.7966], ["O", 0.9304, 0.8837, 0.313], ["Ga", 0.5495, 0.6797, 0.7981], ["Si", 0.246, 0.7207, 0.8519], ["Ga", 0.0332, 0.9758, 0.7294], ["Si", 0.5247, 0.7784, 0.6898], ["Ga", 0.9913, 0.3589, 0.4482], ["Ga", 0.9598, 0.387, 0.3348], ["O", 0.9359, 0.4008, 0.8267], ["Ga", 0.1118, 0.8701, 0.4439], ["O", 0.9801, 0.0868, 0.387], ["Ga", 0.3944, 0.8044, 0.3204], ["O", 0.4599, 0.8282, 0.2594], ["Si", 0.9187, 0.5322, 0.6277], ["O", 0.286, 0.273, 0.8049], ["N", 0.0406, 0.5114, 0.6162], ["O", 0.1138, 0.1132, 0.2952], ["O", 0.1455, 0.3698, 0.4475], ["Ga", 0.8893, 0.1765, 0.6178], ["O", 0.5923, 0.0359, 0.403], ["Si", 0.3845, 0.3262, 0.5193], ["O", 0.4021, 0.9863, 0.6667], ["O", 0.3144, 0.895, 0.4593], ["O", 0.2687, 0.6425, 0.346], ["Ga", 0.2559, 0.627, 0.7588], ["O", 0.5233, 0.5049, 0.8083], ["Si", 0.6291, 0.9248, 0.3847], ["Ga", 0.2125, 0.3501, 0.3895], ["Ga", 0.7316, 0.2069, 0.397], ["N", 0.8377, 0.2075, 0.452], ["O", 0.456, 0.2746, 0.8764], ["O", 0.421, 0.3903, 0.5777], ["O", 0.058, 0.8507, 0.5145], ["Ga", 0.4335, 0.2765, 0.6216], ["O", 0.1972, 0.576, 0.8325], ["O", 0.0133, 0.0528, 0.7863], ["N", 0.4213, 0.1487, 0.4129], ["Ga", 0.7998, 0.7123, 0.4605], ["Ga", 0.7495, 0.7207, 0.7252], ["Si", 0.5328, 0.2881, 0.4374], ["Ga", 0.0898, 0.5125, 0.5533], ["Ga", 0.0941, 0.4517, 0.6703], ["O", 0.5121, 0.1984, 0.5886], ["N", 0.1757, 0.4218, 0.5433], ["Si", 0.5548, 0.4042, 0.7145], ["N", 0.1615, 0.9297, 0.7115], ["Si", 0.6809, 0.0091, 0.5748], ["N", 0.4928, 0.7879, 0.3766], ["Ga", 0.879, 0.0763, 0.442], ["Ga", 0.1168, 0.2054, 0.824], ["Ga", 0.2137, 0.0525, 0.5354], ["Ga", 0.6736, 0.8323, 0.4807], ["O", 0.7949, 0.3904, 0.6383], ["O", 0.2651, 0.2388, 0.3972], ["Ga", 0.9994, 0.7188, 0.844], ["O", 0.8945, 0.5965, 0.7986], ["N", 0.2851, 0.7975, 0.7939], ["Ga", 0.4567, 0.8751, 0.7737], ["O", 0.0783, 0.869, 0.8079], ["Ga", 0.7463, 0.9839, 0.8208], ["N", 0.576, 0.8517, 0.8066], ["Ga", 0.4568, 0.0395, 0.5597], ["Ga", 0.6808, 0.2642, 0.5979], ["Ga", 0.1151, 0.1298, 0.631], ["O", 0.5702, 0.3645, 0.6597], ["O", 0.9223, 0.7876, 0.8805], ["O", 0.0952, 0.7089, 0.4362], ["O", 0.9923, 0.4717, 0.4953], ["Ga", 0.959, 0.9399, 0.5331], ["Ga", 0.1463, 0.8067, 0.5614], ["O", 0.1264, 0.7188, 0.8773], ["O", 0.6933, 0.9821, 0.3317], ["O", 0.4858, 0.2913, 0.4951], ["O", 0.6838, 0.5391, 0.7313], ["Ga", 0.105, 0.242, 0.5308], ["Ga", 0.5351, 0.828, 0.8779], ["O", 0.0884, 0.3299, 0.3457], ["O", 0.6663, 0.283, 0.4398], ["Si", 0.0373, 0.9705, 0.2722], ["N", 0.1623, 0.974, 0.3794], ["Ga", 0.0005, 0.9477, 0.8445], ["Si", 0.7598, 0.1115, 0.2982], ["O", 0.955, 0.449, 0.4005], ["Si", 0.5395, 0.0266, 0.6848], ["O", 0.6694, 0.0014, 0.8818], ["O", 0.5851, 0.707, 0.8768], ["Ga", 0.2213, 0.9357, 0.3217], ["Si", 0.7735, 0.5159, 0.5364], ["Ga", 0.0861, 0.4058, 0.8348], ["O", 0.0661, 0.9986, 0.5848], ["O", 0.9728, 0.0866, 0.5001], ["O", 0.9677, 0.9655, 0.2203], ["N", 0.2873, 0.9732, 0.5695], ["O", 0.8272, 0.132, 0.7832], ["N", 0.2391, 0.2128, 0.5309], ["Ga", 0.7147, 0.5503, 0.8014], ["O", 0.3728, 0.5149, 0.3858], ["O", 0.6391, 0.2062, 0.8322], ["O", 0.1474, 0.0898, 0.8678], ["O", 0.0996, 0.2959, 0.874], ["O", 0.3074, 0.6348, 0.4463], ["N", 0.6251, 0.6608, 0.4592], ["Ga", 0.2541, 0.9743, 0.647], ["Ga", 0.3692, 0.4237, 0.772], ["N", 0.7356, 0.9265, 0.4247], ["N", 0.7581, 0.1744, 0.5672], ["Ga", 0.4594, 0.0295, 0.4393], ["Ga", 0.0135, 0.1651, 0.3224], ["Ga", 0.5211, 0.1651, 0.7847], ["O", 0.8378, 0.9278, 0.8558], ["O", 0.5981, 0.9325, 0.6878], ["O", 0.1991, 0.0431, 0.4647], ["N", 0.4039, 0.4458, 0.4825], ["O", 0.6621, 0.0903, 0.254], ["O", 0.3718, 0.5747, 0.7783], ["Ga", 0.9876, 0.9399, 0.3738], ["Ga", 0.3119, 0.4827, 0.595], ["Ga", 0.7914, 0.2576, 0.8065], ["O", 0.8012, 0.3574, 0.75], ["O", 0.4275, 0.4123, 0.7124], ["Ga", 0.7236, 0.2189, 0.5009], ["O", 0.1402, 0.9238, 0.2657], ["O", 0.6494, 0.1643, 0.6663], ["O", 0.1155, 0.8062, 0.627], ["O", 0.0468, 0.1142, 0.6932], ["N", 0.802, 0.2407, 0.3356], ["O", 0.9372, 0.8152, 0.4228], ["O", 0.1882, 0.6906, 0.5341], ["Ga", 0.9568, 0.503, 0.766], ["O", 0.9246, 0.6016, 0.6787], ["H", 0.1167, 0.5616, 0.3014], ["H", 0.5907, 0.0051, 0.251], ["H", 0.9181, 0.0063, 0.2247], ["H", 0.5025, 0.7807, 0.2533], ["H", 0.5232, 0.2529, 0.8768], ["H", 0.7237, 0.0289, 0.9105], ["H", 0.2955, 0.384, 0.8942], ["H", 0.7433, 0.5263, 0.8956]]}, "definitions": "The barrier for holes is the channel's valence edge less the insulator's, and that for electrons is the insulator's conduction edge less the channel's. By our own rule, the glass's valence edge passes over one filled level for every 20 anions, which in oxides usually puts it 0.2 to 0.7 eV under the highest, and with nitrogen can put it further. Its conduction edge passes over up to as many empty levels that are spread over fewer than ten atoms.", "run_times": ["r²SCAN and HSE06 on the channel in our DFT code, 2 runs (3 to 12 atoms): 17 to 235 s each on 16 vCPUs (AMD EPYC, Intel Xeon).", "melt, quench and vibrations of the glass with PET-MAD, 6 runs (125 atoms): 1,916 to 2,799 s each on 4 vCPUs (AMD EPYC).", "r²SCAN relaxation of the glass in our DFT code, 6 runs (125 atoms): 270 to 774 s each on 16 vCPUs (AMD EPYC, Intel Xeon).", "levels of the glass in our DFT code, once with HSE06 and twice with dielectric-dependent PBE0, 6 runs (125 atoms): 382 to 780 s each on 16 vCPUs (AMD EPYC).", "melt and quench of the film with PET-MAD, 16 runs (183 atoms): 1,636 to 3,829 s each on 4 vCPUs (AMD EPYC, Intel Xeon).", "relaxation of the sheet on the film with PET-MAD and D3, 16 runs (219 atoms): 461 to 968 s each on 4 vCPUs (AMD EPYC, Intel Xeon).", "r²SCAN+rVV10 relaxation of the stack in our DFT code, 16 runs (219 atoms): 124 to 299 s each on 16 vCPUs (AMD EPYC, Intel Xeon)."]}